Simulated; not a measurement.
{"formula": "MnTa3(PO4)6", "space_group": "P1", "property": "infrared spectrum", "method": {"name": "r²SCAN+U (U = 1.7 eV on Mn), from the harmonic vibrations at Γ and the Born charges, with those charges from Berry phases, and with the electronic permittivity in HSE06", "program": "dft", "known_error": "In our tests of r²SCAN on 200 measured infrared and Raman lines of 41 crystals, half of the frequencies were within 1.6% and nine in ten within 7%, soft ones worst, but no intensity was compared with a measurement; none of those tests was on a magnet."}, "notes": ["In our tests HSE06's electronic permittivity was 5% below the measured one in MnO, and 7 to 25% below PBEsol+U's in four oxides.", "By symmetry, the optical modes are 99A, seen in both Raman and infrared spectra.", "Only a few kinds of bond are examined in naming a mode's motion, so it may also stretch others.", "The lines are at their harmonic, transverse frequencies. Stability away from Γ wasn't calculated. Intensities are areas, averaged over directions and for a mole of the formula as it's written. A relative one has the largest as 100. Only the main shares of the kinetic energy are given.", "The values leave out spin–orbit coupling.", "The remaining notes are on the crystal's structure and ground state.", "In our tests on oxides, the gap in r²SCAN with a U missed measured ones by 0.5 eV on average, and was about as often too wide as too narrow.", "r²SCAN+U can choose the wrong magnetic order, or give one to a crystal that really has none.", "With a U, an order of the d orbitals can distort a crystal far more than it really does."], "caution": "Some of these results are doubtful; see the notes after them.", "structure": {"cell": {"a": 8.564, "b": 8.609, "c": 8.881, "alpha": 90.75, "beta": 118.04, "gamma": 119.62}, "sites": [["Mn", "1a", 0, 0, 0], ["Ta", "1a", 0.4223, 0.7106, 0.1376], ["Ta", "1a", 0.4279, 0.2131, 0.6456], ["Ta", "1a", 0.994, 0.4969, 0.4938], ["P", "1a", 0.2038, 0.8223, 0.3146], ["P", "1a", 0.2055, 0.8906, 0.823], ["P", "1a", 0.4881, 0.3808, 0.311], ["P", "1a", 0.4964, 0.6107, 0.8161], ["P", "1a", 0.9292, 0.3204, 0.8211], ["P", "1a", 0.93, 0.1045, 0.308], ["O", "1a", 0.0434, 0.8916, 0.8474], ["O", "1a", 0.0459, 0.8399, 0.1591], ["O", "1a", 0.082, 0.6379, 0.3487], ["O", "1a", 0.0854, 0.7288, 0.6521], ["O", "1a", 0.1132, 0.505, 0.9817], ["O", "1a", 0.1255, 0.1358, 0.4805], ["O", "1a", 0.2848, 0.5585, 0.6462], ["O", "1a", 0.3195, 0.2066, 0.1519], ["O", "1a", 0.3431, 0.074, 0.7952], ["O", "1a", 0.3449, 0.9855, 0.4909], ["O", "1a", 0.3618, 0.8647, 0.9824], ["O", "1a", 0.3634, 0.8122, 0.2854], ["O", "1a", 0.4683, 0.5495, 0.2817], ["O", "1a", 0.4676, 0.6095, 0.9753], ["O", "1a", 0.4936, 0.3529, 0.4842], ["O", "1a", 0.5118, 0.442, 0.7907], ["O", "1a", 0.6803, 0.7925, 0.8424], ["O", "1a", 0.7101, 0.4461, 0.3486], ["O", "1a", 0.7178, 0.2771, 0.7951], ["O", "1a", 0.7289, 0.9186, 0.2735], ["O", "1a", 0.9054, 0.2644, 0.3435], ["O", "1a", 0.919, 0.3635, 0.6497], ["O", "1a", 0.9517, 0.1085, 0.1485], ["O", "1a", 0.9535, 0.1617, 0.8423]], "relaxed_in": "r²SCAN+U (U = 1.7 eV on Mn)", "starting_structure": "a guess, made by putting other elements into another crystal's structure, and relaxing or resizing it with learned potentials"}, "values": {"infrared_active_lines": 99, "strongest_line_cm-1": 943, "its_intensity_km_per_mol": 7007, "total_intensity_km_per_mol": 48347, "highest_polar_longitudinal_frequency_cm-1": 1296, "lines": [{"frequency_cm-1": 50, "symmetry": "A", "relative_intensity": 0, "raman_active": true, "kinetic_energy": "O 85%", "motion": "turns PO₄ groups"}, {"frequency_cm-1": 55, "symmetry": "A", "relative_intensity": 0, "raman_active": true, "kinetic_energy": "O 85%", "motion": "turns PO₄ groups"}, {"frequency_cm-1": 95, "symmetry": "A", "relative_intensity": 0, "raman_active": true, "kinetic_energy": "O 90%", "motion": "turns PO₄ groups"}, {"frequency_cm-1": 98, "symmetry": "A", "relative_intensity": 0, "raman_active": true, "kinetic_energy": "O 73%, P 19%", "motion": "shifts PO₄ groups"}, {"frequency_cm-1": 110, "symmetry": "A", "relative_intensity": 0, "raman_active": true, "kinetic_energy": "Ta 55%, O 33%"}, {"frequency_cm-1": 113, "symmetry": "A", "relative_intensity": 0, "raman_active": true, "kinetic_energy": "O 67%, Ta 25%"}, {"frequency_cm-1": 120, "symmetry": "A", "relative_intensity": 0, "raman_active": true, "kinetic_energy": "O 64%, Ta 26%"}, {"frequency_cm-1": 124, "symmetry": "A", "relative_intensity": 0, "raman_active": true, "kinetic_energy": "Ta 44%, O 43%"}, {"frequency_cm-1": 124, "symmetry": "A", "relative_intensity": 0, "raman_active": true, "kinetic_energy": "O 49%, Ta 43%"}, {"frequency_cm-1": 133, "symmetry": "A", "relative_intensity": 0, "raman_active": true, "kinetic_energy": "O 47%, Ta 34%"}, {"frequency_cm-1": 133, "symmetry": "A", "relative_intensity": 0, "raman_active": true, "kinetic_energy": "O 56%, Ta 30%"}, {"frequency_cm-1": 139, "symmetry": "A", "relative_intensity": 0, "raman_active": true, "kinetic_energy": "O 58%, Ta 27%"}, {"frequency_cm-1": 147, "symmetry": "A", "relative_intensity": 0, "raman_active": true, "kinetic_energy": "O 47%, Ta 37%, P 16%"}, {"frequency_cm-1": 151, "symmetry": "A", "relative_intensity": 0, "raman_active": true, "kinetic_energy": "O 57%, Ta 30%"}, {"frequency_cm-1": 157, "symmetry": "A", "relative_intensity": 1, "raman_active": true, "kinetic_energy": "O 63%, P 22%", "motion": "shifts PO₄ groups"}, {"frequency_cm-1": 171, "symmetry": "A", "relative_intensity": 1, "raman_active": true, "kinetic_energy": "O 46%, Ta 20%, P 17%"}, {"frequency_cm-1": 173, "symmetry": "A", "relative_intensity": 0, "raman_active": true, "kinetic_energy": "O 70%, P 16%"}, {"frequency_cm-1": 176, "symmetry": "A", "relative_intensity": 0, "raman_active": true, "kinetic_energy": "O 50%, Ta 19%, Mn 16%"}, {"frequency_cm-1": 188, "symmetry": "A", "relative_intensity": 0, "raman_active": true, "kinetic_energy": "O 92%", "motion": "turns PO₄ groups"}, {"frequency_cm-1": 197, "symmetry": "A", "relative_intensity": 0, "raman_active": true, "kinetic_energy": "O 83%"}, {"frequency_cm-1": 205, "symmetry": "A", "relative_intensity": 0, "raman_active": true, "kinetic_energy": "O 79%"}, {"frequency_cm-1": 212, "symmetry": "A", "relative_intensity": 2, "raman_active": true, "kinetic_energy": "O 82%"}, {"frequency_cm-1": 215, "symmetry": "A", "relative_intensity": 0, "raman_active": true, "kinetic_energy": "O 77%"}, {"frequency_cm-1": 222, "symmetry": "A", "relative_intensity": 4, "raman_active": true, "kinetic_energy": "O 79%", "motion": "turns PO₄ groups"}, {"frequency_cm-1": 233, "symmetry": "A", "relative_intensity": 5, "raman_active": true, "kinetic_energy": "O 62%, Ta 32%"}, {"frequency_cm-1": 237, "symmetry": "A", "relative_intensity": 2, "raman_active": true, "kinetic_energy": "O 74%, Ta 20%"}, {"frequency_cm-1": 241, "symmetry": "A", "relative_intensity": 5, "raman_active": true, "kinetic_energy": "O 64%, Ta 25%"}, {"frequency_cm-1": 244, "symmetry": "A", "relative_intensity": 0, "raman_active": true, "kinetic_energy": "O 77%, Ta 15%"}, {"frequency_cm-1": 259, "symmetry": "A", "relative_intensity": 2, "raman_active": true, "kinetic_energy": "O 70%, Ta 15%"}, {"frequency_cm-1": 265, "symmetry": "A", "relative_intensity": 13, "raman_active": true, "kinetic_energy": "O 71%, Mn 15%"}, {"frequency_cm-1": 269, "symmetry": "A", "relative_intensity": 6, "raman_active": true, "kinetic_energy": "O 79%"}, {"frequency_cm-1": 270, "symmetry": "A", "relative_intensity": 6, "raman_active": true, "kinetic_energy": "O 81%", "motion": "turns PO₄ groups"}, {"frequency_cm-1": 282, "symmetry": "A", "relative_intensity": 0, "raman_active": true, "kinetic_energy": "O 57%, Mn 21%, Ta 18%"}, {"frequency_cm-1": 284, "symmetry": "A", "relative_intensity": 0, "raman_active": true, "kinetic_energy": "O 60%, Mn 20%, Ta 18%"}, {"frequency_cm-1": 302, "symmetry": "A", "relative_intensity": 4, "raman_active": true, "kinetic_energy": "O 78%", "motion": "shifts PO₄ groups"}, {"frequency_cm-1": 306, "symmetry": "A", "relative_intensity": 7, "raman_active": true, "kinetic_energy": "O 78%"}, {"frequency_cm-1": 310, "symmetry": "A", "relative_intensity": 20, "raman_active": true, "kinetic_energy": "O 77%"}, {"frequency_cm-1": 312, "symmetry": "A", "relative_intensity": 1, "raman_active": true, "kinetic_energy": "O 82%"}, {"frequency_cm-1": 316, "symmetry": "A", "relative_intensity": 10, "raman_active": true, "kinetic_energy": "O 88%"}, {"frequency_cm-1": 324, "symmetry": "A", "relative_intensity": 13, "raman_active": true, "kinetic_energy": "O 79%"}, {"frequency_cm-1": 326, "symmetry": "A", "relative_intensity": 12, "raman_active": true, "kinetic_energy": "O 86%"}, {"frequency_cm-1": 341, "symmetry": "A", "relative_intensity": 24, "raman_active": true, "kinetic_energy": "O 80%"}, {"frequency_cm-1": 359, "symmetry": "A", "relative_intensity": 0, "raman_active": true, "kinetic_energy": "O 82%", "motion": "shifts PO₄ groups"}, {"frequency_cm-1": 362, "symmetry": "A", "relative_intensity": 2, "raman_active": true, "kinetic_energy": "O 78%"}, {"frequency_cm-1": 373, "symmetry": "A", "relative_intensity": 2, "raman_active": true, "kinetic_energy": "O 93%", "motion": "bends PO₄ groups"}, {"frequency_cm-1": 377, "symmetry": "A", "relative_intensity": 1, "raman_active": true, "kinetic_energy": "O 89%"}, {"frequency_cm-1": 379, "symmetry": "A", "relative_intensity": 3, "raman_active": true, "kinetic_energy": "O 97%", "motion": "bends PO₄ groups"}, {"frequency_cm-1": 407, "symmetry": "A", "relative_intensity": 0, "raman_active": true, "kinetic_energy": "O 96%", "motion": "bends PO₄ groups"}, {"frequency_cm-1": 408, "symmetry": "A", "relative_intensity": 0, "raman_active": true, "kinetic_energy": "O 96%", "motion": "bends PO₄ groups"}, {"frequency_cm-1": 418, "symmetry": "A", "relative_intensity": 0, "raman_active": true, "kinetic_energy": "O 95%", "motion": "bends PO₄ groups"}, {"frequency_cm-1": 420, "symmetry": "A", "relative_intensity": 0, "raman_active": true, "kinetic_energy": "O 95%", "motion": "bends PO₄ groups"}, {"frequency_cm-1": 421, "symmetry": "A", "relative_intensity": 0, "raman_active": true, "kinetic_energy": "O 96%", "motion": "bends PO₄ groups"}, {"frequency_cm-1": 435, "symmetry": "A", "relative_intensity": 0, "raman_active": true, "kinetic_energy": "O 91%", "motion": "bends PO₄ groups"}, {"frequency_cm-1": 440, "symmetry": "A", "relative_intensity": 0, "raman_active": true, "kinetic_energy": "O 95%", "motion": "bends PO₄ groups"}, {"frequency_cm-1": 440, "symmetry": "A", "relative_intensity": 0, "raman_active": true, "kinetic_energy": "O 97%", "motion": "bends PO₄ groups"}, {"frequency_cm-1": 448, "symmetry": "A", "relative_intensity": 0, "raman_active": true, "kinetic_energy": "O 91%", "motion": "bends PO₄ groups"}, {"frequency_cm-1": 455, "symmetry": "A", "relative_intensity": 0, "raman_active": true, "kinetic_energy": "O 95%", "motion": "bends PO₄ groups"}, {"frequency_cm-1": 535, "symmetry": "A", "relative_intensity": 0, "raman_active": true, "kinetic_energy": "O 65%, P 34%", "motion": "bends PO₄ groups"}, {"frequency_cm-1": 542, "symmetry": "A", "relative_intensity": 0, "raman_active": true, "kinetic_energy": "O 56%, P 42%", "motion": "bends PO₄ groups"}, {"frequency_cm-1": 551, "symmetry": "A", "relative_intensity": 0, "raman_active": true, "kinetic_energy": "O 54%, P 41%", "motion": "bends PO₄ groups"}, {"frequency_cm-1": 560, "symmetry": "A", "relative_intensity": 0, "raman_active": true, "kinetic_energy": "O 51%, P 48%", "motion": "bends PO₄ groups"}, {"frequency_cm-1": 563, "symmetry": "A", "relative_intensity": 0, "raman_active": true, "kinetic_energy": "O 52%, P 47%", "motion": "bends PO₄ groups"}, {"frequency_cm-1": 566, "symmetry": "A", "relative_intensity": 0, "raman_active": true, "kinetic_energy": "O 55%, P 43%", "motion": "bends PO₄ groups"}, {"frequency_cm-1": 573, "symmetry": "A", "relative_intensity": 1, "raman_active": true, "kinetic_energy": "O 56%, P 41%", "motion": "bends PO₄ groups"}, {"frequency_cm-1": 575, "symmetry": "A", "relative_intensity": 1, "raman_active": true, "kinetic_energy": "O 56%, P 38%", "motion": "bends PO₄ groups"}, {"frequency_cm-1": 584, "symmetry": "A", "relative_intensity": 0, "raman_active": true, "kinetic_energy": "O 55%, P 40%", "motion": "bends PO₄ groups"}, {"frequency_cm-1": 588, "symmetry": "A", "relative_intensity": 0, "raman_active": true, "kinetic_energy": "O 58%, P 36%", "motion": "bends PO₄ groups"}, {"frequency_cm-1": 591, "symmetry": "A", "relative_intensity": 0, "raman_active": true, "kinetic_energy": "O 51%, P 48%", "motion": "bends PO₄ groups"}, {"frequency_cm-1": 597, "symmetry": "A", "relative_intensity": 0, "raman_active": true, "kinetic_energy": "O 53%, P 40%", "motion": "bends PO₄ groups"}, {"frequency_cm-1": 628, "symmetry": "A", "relative_intensity": 4, "raman_active": true, "kinetic_energy": "O 58%, P 42%", "motion": "bends PO₄ groups"}, {"frequency_cm-1": 633, "symmetry": "A", "relative_intensity": 0, "raman_active": true, "kinetic_energy": "O 57%, P 41%", "motion": "bends PO₄ groups"}, {"frequency_cm-1": 637, "symmetry": "A", "relative_intensity": 4, "raman_active": true, "kinetic_energy": "O 56%, P 43%", "motion": "bends PO₄ groups"}, {"frequency_cm-1": 652, "symmetry": "A", "relative_intensity": 0, "raman_active": true, "kinetic_energy": "O 62%, P 34%", "motion": "bends PO₄ groups"}, {"frequency_cm-1": 655, "symmetry": "A", "relative_intensity": 0, "raman_active": true, "kinetic_energy": "O 61%, P 34%", "motion": "bends PO₄ groups"}, {"frequency_cm-1": 662, "symmetry": "A", "relative_intensity": 0, "raman_active": true, "kinetic_energy": "O 62%, P 33%", "motion": "bends PO₄ groups"}, {"frequency_cm-1": 929, "symmetry": "A", "relative_intensity": 75, "raman_active": true, "kinetic_energy": "O 68%, P 32%", "motion": "stretches P–O antisymmetrically"}, {"frequency_cm-1": 934, "symmetry": "A", "relative_intensity": 92, "raman_active": true, "kinetic_energy": "O 66%, P 34%", "motion": "stretches P–O antisymmetrically"}, {"frequency_cm-1": 943, "symmetry": "A", "relative_intensity": 100, "raman_active": true, "kinetic_energy": "O 67%, P 33%", "motion": "stretches P–O antisymmetrically"}, {"frequency_cm-1": 948, "symmetry": "A", "relative_intensity": 10, "raman_active": true, "kinetic_energy": "O 68%, P 32%", "motion": "stretches P–O antisymmetrically"}, {"frequency_cm-1": 955, "symmetry": "A", "relative_intensity": 44, "raman_active": true, "kinetic_energy": "O 68%, P 32%", "motion": "stretches P–O antisymmetrically"}, {"frequency_cm-1": 960, "symmetry": "A", "relative_intensity": 17, "raman_active": true, "kinetic_energy": "O 67%, P 32%", "motion": "stretches P–O antisymmetrically"}, {"frequency_cm-1": 966, "symmetry": "A", "relative_intensity": 18, "raman_active": true, "kinetic_energy": "O 70%, P 30%", "motion": "stretches P–O antisymmetrically"}, {"frequency_cm-1": 977, "symmetry": "A", "relative_intensity": 8, "raman_active": true, "kinetic_energy": "O 71%, P 29%", "motion": "stretches P–O antisymmetrically"}, {"frequency_cm-1": 977, "symmetry": "A", "relative_intensity": 13, "raman_active": true, "kinetic_energy": "O 67%, P 33%", "motion": "stretches P–O antisymmetrically"}, {"frequency_cm-1": 984, "symmetry": "A", "relative_intensity": 8, "raman_active": true, "kinetic_energy": "O 70%, P 30%", "motion": "stretches P–O antisymmetrically"}, {"frequency_cm-1": 1053, "symmetry": "A", "relative_intensity": 24, "raman_active": true, "kinetic_energy": "O 80%, P 19%", "motion": "stretches P–O"}, {"frequency_cm-1": 1058, "symmetry": "A", "relative_intensity": 2, "raman_active": true, "kinetic_energy": "O 90%", "motion": "stretches P–O"}, {"frequency_cm-1": 1065, "symmetry": "A", "relative_intensity": 10, "raman_active": true, "kinetic_energy": "O 83%, P 16%", "motion": "stretches P–O"}, {"frequency_cm-1": 1074, "symmetry": "A", "relative_intensity": 8, "raman_active": true, "kinetic_energy": "O 91%", "motion": "stretches P–O"}, {"frequency_cm-1": 1080, "symmetry": "A", "relative_intensity": 5, "raman_active": true, "kinetic_energy": "O 95%", "motion": "stretches P–O"}, {"frequency_cm-1": 1096, "symmetry": "A", "relative_intensity": 15, "raman_active": true, "kinetic_energy": "O 81%, P 19%", "motion": "stretches P–O"}, {"frequency_cm-1": 1118, "symmetry": "A", "relative_intensity": 0, "raman_active": true, "kinetic_energy": "O 73%, P 27%", "motion": "stretches P–O"}, {"frequency_cm-1": 1120, "symmetry": "A", "relative_intensity": 3, "raman_active": true, "kinetic_energy": "O 91%", "motion": "stretches P–O"}, {"frequency_cm-1": 1139, "symmetry": "A", "relative_intensity": 2, "raman_active": true, "kinetic_energy": "O 77%, P 23%", "motion": "stretches P–O"}, {"frequency_cm-1": 1189, "symmetry": "A", "relative_intensity": 27, "raman_active": true, "kinetic_energy": "O 64%, P 36%", "motion": "stretches P–O antisymmetrically"}, {"frequency_cm-1": 1192, "symmetry": "A", "relative_intensity": 29, "raman_active": true, "kinetic_energy": "O 63%, P 37%", "motion": "stretches P–O antisymmetrically"}, {"frequency_cm-1": 1217, "symmetry": "A", "relative_intensity": 0, "raman_active": true, "kinetic_energy": "O 72%, P 28%", "motion": "stretches P–O antisymmetrically"}, {"frequency_cm-1": 1224, "symmetry": "A", "relative_intensity": 3, "raman_active": true, "kinetic_energy": "O 74%, P 26%", "motion": "stretches P–O antisymmetrically"}, {"frequency_cm-1": 1292, "symmetry": "A", "relative_intensity": 0, "raman_active": true, "kinetic_energy": "O 63%, P 37%", "motion": "stretches P–O antisymmetrically"}]}, "ground_state": {"method": "r²SCAN+U", "program": "dft", "energy_above_hull_meV_per_atom": 0, "magnetic_order": "ferromagnetic", "kind_of_order_is_decided_in_this_method": false}, "notes_on_the_results": {"notes": ["The second strongest line, at 934 cm⁻¹, is 92% as strong as the strongest, so a small error could make them change places.", "The Born charges, as means over directions and each element's atoms, are 3.84 for Mn, 6.91 for Ta, 4.65 for P and −2.19 for O. A line's dipole needn't follow from the mean Born charges, since their principal values run from 3.34 to 5.58 for P and from −5.13 to −0.85 for O.", "The remaining notes are on the crystal's structure and ground state.", "The crystal's relaxation began in space group R3 with 34 atoms in the primitive cell, and didn't keep that symmetry.", "The magnetic order is undecided, since the lowest states are too close to rank with confidence. The spins lie 8.6 Å or more apart and hardly couple, so they would be paramagnetic at all but the lowest temperatures.", "The gap depends on the order: in r²SCAN+U and on the same k-points, another state, with opposed spins and no net moment, has a gap that is 0.08 eV wider."]}, "run_times": {"this_property": ["r²SCAN+U finite-difference Γ-point phonons with their ground state (34 atoms, 48 k-points, spin-polarised): 2.3 h on 16 vCPUs (Intel Xeon).", "r²SCAN+U single point with Berry-phase polarisation, 205 runs (34 atoms, 5×5×5 k-mesh, spin-polarised): 52 s to 5.3 min each on 16 vCPUs, summing to 5.8 h.", "HSE06 single point (34 atoms, 3×3×3 k-mesh, spin-polarised): 14 min on 16 vCPUs (AMD EPYC).", "HSE06 DFPT permittivity and Born charges with their ground state (34 atoms, 3×3×3 k-mesh, further k-points of its own for the field's response, spin-polarised): 23 min on 32 vCPUs (AMD EPYC).", "Together these used 145 vCPU-hours."]}}